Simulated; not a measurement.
{"formula": "Ba2LaMnSe5", "space_group": "Cmc2_1", "property": "altermagnetism and spin splitting", "method": {"name": "r²SCAN+rVV10", "program": "dft", "known_error": "Its classing of a given order agreed with a second analysis for all 137 antiferromagnets in our tests, so it is as sure as the calculated order and structure."}, "notes": ["The remaining notes are on the crystal's structure and ground state.", "r²SCAN+rVV10 can choose the wrong magnetic order, or give one to a crystal that really has none."], "caution": "The crystal's structure or ground state is in some doubt; see the notes after the results.", "values": {"is_altermagnet": false, "largest_spin_moment_within_a_sphere_μB": 3.82, "best_other_order_less_best_altermagnet_meV_per_magnetic_atom": -21}, "structure": {"cell": {"a": 4.439, "b": 18.279, "c": 13.361}, "sites": [["Ba", "4a", 0, 0.1188, 0], ["Ba", "4a", 0, 0.1277, 0.3445], ["La", "4a", 0, 0.1899, 0.6576], ["Mn", "4a", 0, 0.4554, 0.2596], ["Se", "4a", 0, 0.0211, 0.6787], ["Se", "4a", 0, 0.3076, 0.0099], ["Se", "4a", 0, 0.3252, 0.3172], ["Se", "4a", 0, 0.3462, 0.6725], ["Se", "4a", 0, 0.4942, 0.9238]], "relaxed_in": "r²SCAN+rVV10", "starting_structure": "a calculated one from the Alexandria database"}, "ground_state": {"method": "r²SCAN+rVV10", "program": "dft", "energy_above_hull_meV_per_atom": 76, "magnetic_order": "antiferromagnetic"}, "notes_on_the_results": {"notes": ["In the calculated order, spins are opposed in all of the Mn–Mn pairs at 4.44 Å. The real crystal's pattern can be another.", "It isn't an altermagnet, since a translation takes one spin's atoms to the other's, which makes the two spins' bands the same at every k-point. Of the orders that were searched, the best altermagnet lies 21 meV per Mn higher. That compares the best order of each sort on the structure and k-points of the search's rougher runs, and so leaves out what each gains by relaxing.", "The remaining notes are on the crystal's structure and ground state.", "Against the structure on which the magnetic orders were first compared, the lowest one's relaxation strains the crystal by up to 1.6% and shifts atoms by up to 0.12 Å.", "Calculated moments can open a gap as narrow as this crystal's in one that is really a metal, as r²SCAN's do in TaSe₂, though a real gap may also be wider."]}}